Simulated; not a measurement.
{"formula": "La6NiIr3", "space_group": "P2_1/m", "property": "Mössbauer parameters", "of": {"nucleus": "193Ir"}, "method": {"name": "r²SCAN", "program": "dft", "known_error": "These runs use's own PAW data, which differ from the ground state's."}, "notes": ["Spin–orbit coupling is left out, which can move the gradients at and beside Ir. In our tests it moved some heavy elements' by next to nothing, and Bi's in Bi₂Se₃ by over half.", "Where the asymmetry is near 1, the signs and Vzz's axis say little."], "structure": {"cell": {"a": 12.123, "b": 4.204, "c": 12.14, "beta": 110.58}, "sites": [["La", "2e", 0.0566, 0.25, 0.4022], ["La", "2e", 0.1002, 0.25, 0.9406], ["La", "2e", 0.3983, 0.25, 0.5541], ["La", "2e", 0.5693, 0.25, 0.9037], ["La", "2e", 0.7264, 0.25, 0.2413], ["La", "2e", 0.7624, 0.25, 0.7295], ["Ir", "2e", 0.0643, 0.25, 0.1703], ["Ir", "2e", 0.3385, 0.25, 0.9216], ["Ir", "2e", 0.7877, 0.25, 0.4944], ["Ni", "2e", 0.4466, 0.25, 0.3143]], "relaxed_in": "r²SCAN", "starting_structure": "a guess, made by putting other elements into a known structure and scaling its cell"}, "values": {"sites": {"Ir1": {"isomer_shift_mm_per_s": 3.53, "quadrupole_splitting_mm_per_s": -1.47, "Vzz_1e21_V_per_m2": -9.31, "asymmetry": 0.39, "Vzz_axis": "along a"}, "Ir2": {"isomer_shift_mm_per_s": 3.77, "quadrupole_splitting_mm_per_s": 1.32, "Vzz_1e21_V_per_m2": 7.46, "asymmetry": 0.97, "Vzz_axis": "along b"}, "Ir3": {"isomer_shift_mm_per_s": 3.36, "quadrupole_splitting_mm_per_s": -3.18, "Vzz_1e21_V_per_m2": -20.4, "asymmetry": 0.27, "Vzz_axis": "at 74° to its shortest bond (to La)"}}, "mean_isomer_shift_mm_per_s": 3.55}, "ground_state": {"method": "r²SCAN", "program": "dft", "energy_above_hull_meV_per_atom": 41, "magnetic_order": "none"}, "notes_on_the_results": {"notes": ["The parameters are for atoms at rest. Velocities are for the γ ray of 73 keV. The splitting has the sign of eQVzz, for the ground level's tabulated quadrupole moment Q of +751 mb (Stone, IAEA, INDC(NDS)-0833, 2021). A site's number counts its element's sites in the structure's order.", "By Löwdin's projections in the DFT code, Ir1's d orbitals hold 8.16 electrons, and dxy + dx²−y² − (dxz + dyz)/2 − dz² is −0.03, with z along the axis of Vzz; Ir2's d orbitals hold 8.12 electrons, and dxy + dx²−y² − (dxz + dyz)/2 − dz² is +0.01, with z along the axis of Vzz; Ir3's d orbitals hold 8.12 electrons, and dxy + dx²−y² − (dxz + dyz)/2 − dz² is −0.01, with z along the axis of Vzz. These counts move charge from anions to cations, so they compare only between sites with like neighbours, and to about 0.03 electron. A positive imbalance makes Vzz more positive, but uneven p orbitals, which aren't counted, often outweigh it.", "The isomer shift is against Ir metal, from the density at the nucleus by a straight line that is fitted to the measured shifts of 7 sites. So few sites make the known error itself unsure, and five of them are complex ions, which we calculated in salts of our own choice."]}, "run_times": {"this_property": ["r²SCAN single point with electric field gradients (20 atoms, 360 k-points): 82 s on 16 vCPUs (Intel Xeon).", "r²SCAN single point with electric field gradients on a coarser k-mesh as a check (20 atoms, 144 k-points): 4.7 min on 4 vCPUs (Intel Xeon).", "r²SCAN single point (20 atoms, 144 k-points): 82 s on 16 vCPUs (Intel Xeon).", "Together these used 62 vCPU-minutes."]}}